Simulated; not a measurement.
{"formula": "PdBr2", "space_group": "C2/c", "property": "Seebeck coefficient against doping and temperature", "of": {"carriers": "holes"}, "method": {"name": "Boltzmann equation at a constant relaxation time, on r²SCAN's bands with spin–orbit coupling and without rVV10", "program": "The DFT code and BoltzTraP2 26.3.1", "known_error": "In our tests on 18 doped crystals with gaps under 1 eV in r²SCAN, it missed 76 measured coefficients by 24 μV/K in the median, and nine in ten by under 100."}, "notes": ["BoltzTraP2 interpolated the bands from 507 k-points that symmetry leaves distinct, and misses further points near the edges by about 1 meV.", "Each mass is that of one parabolic band with as many holes and the same conductivity or Seebeck coefficient. Those are of the holes alone, and count the undoped crystal's own among them.", "The values without an axis are for grains of all orientations side by side. In so low a symmetry the axes are the conductivity's principal ones, which are found anew at each doping and temperature.", "While one sign of carrier conducts, the coefficient depends on how the relaxation time changes with energy, and not on its length. The second set of values has scattering in proportion to the density of states, which in doped crystals missed measurements by more, nearly always falling short, and sometimes had the wrong sign.", "Doping only moves the Fermi level in the static crystal's bands, which is crude at 10²¹ per cm³. Phonon drag and polarons are left out, and whether the crystal can be so doped or so heated isn't calculated.", "The remaining notes are on the crystal's structure and ground state.", "A real form can lie above another if it is made at high pressure or temperature. DFT can also misrank two forms, as r²SCAN puts rutile above anatase, and hcp Co above bcc."], "caution": "Some of these results are doubtful; see the notes after them.", "structure": {"cell": {"a": 12.845, "b": 3.918, "c": 6.519, "beta": 101.43}, "sites": [["Pd", "4a", 0, 0, 0], ["Br", "8f", 0.1327, 0.188, 0.3019]], "relaxed_in": "r²SCAN+rVV10", "starting_structure": "a measured one from the Crystallography Open Database"}, "values": {"net_doping_per_cm3": [1e+18, 1e+19, 1e+20, 1e+21], "seebeck_coefficient_microvolt_per_K": {"300 K": [582, 385, 202, 92], "600 K": [626, 513, 321, 154], "900 K": [-302, 188, 380, 201]}, "seebeck_coefficient_with_scattering_by_density_of_states_microvolt_per_K": {"300 K": [512, 316, 130, -4], "600 K": [487, 414, 221, 51], "900 K": [-376, -22, 277, 104]}, "seebeck_coefficient_by_axis_microvolt_per_K": {"best conducting": {"300 K": [576, 379, 195, 84], "600 K": [684, 499, 306, 136], "900 K": [-404, 96, 365, 236]}, "second": {"300 K": [572, 375, 223, 122], "600 K": [610, 557, 364, 192], "900 K": [-404, 479, 416, 179]}, "third": {"300 K": [604, 408, 193, 57], "600 K": [529, 477, 284, 114], "900 K": [254, -43, 333, 164]}}, "conductivity_over_relaxation_time_1e18_per_ohm_m_s": {"300 K": [0.015, 0.15, 1.5, 10], "600 K": [0.011, 0.1, 1.0, 8.0], "900 K": [0.12, 0.11, 0.69, 6.0]}, "conductivity_over_relaxation_time_by_axis_1e18_per_ohm_m_s": {"best conducting": {"300 K": [0.024, 0.23, 2.2, 15], "600 K": [0.015, 0.15, 1.4, 11], "900 K": [0.2, 0.15, 0.9, 7.7]}, "second": {"300 K": [0.011, 0.11, 1.1, 11], "600 K": [0.011, 0.1, 0.99, 9.3], "900 K": [0.11, 0.11, 0.82, 7.5]}, "third": {"300 K": [0.011, 0.11, 1.1, 5.8], "600 K": [0.0072, 0.064, 0.61, 4.0], "900 K": [0.056, 0.079, 0.36, 2.7]}}, "undoped_seebeck_coefficient_microvolt_per_K": {"600 K": -418, "900 K": -350}, "undoped_seebeck_coefficient_with_scattering_by_density_of_states_microvolt_per_K": {"600 K": -515, "900 K": -398}, "undoped_seebeck_coefficient_by_axis_microvolt_per_K": {"best conducting": {"600 K": -589, "900 K": -438}, "second": {"600 K": -535, "900 K": -432}, "third": {"600 K": 358, "900 K": 189}}, "undoped_conductivity_over_relaxation_time_1e18_per_ohm_m_s": {"600 K": 0.0056, "900 K": 0.13}, "undoped_conductivity_over_relaxation_time_by_axis_1e18_per_ohm_m_s": {"best conducting": {"600 K": 0.0089, "900 K": 0.22}, "second": {"600 K": 0.0052, "900 K": 0.12}, "third": {"600 K": 0.0028, "900 K": 0.054}}, "undoped_carriers_of_each_sign_per_cm3": {"600 K": 1.3e+17, "900 K": 3.7e+18}, "fermi_level_below_the_valence_band_top_eV": {"300 K": [-0.11, -0.05, 0.02, 0.13], "600 K": [-0.29, -0.17, -0.05, 0.09], "900 K": [-0.41, -0.33, -0.16, 0.03]}, "conductivity_mass_in_electron_masses": {"300 K": [1.9, 1.9, 1.9, 2.7], "600 K": [2.7, 2.7, 2.8, 3.5], "900 K": [4.0, 4.0, 4.1, 4.7]}, "seebeck_mass_in_electron_masses": {"300 K": [2.0, 2.0, 2.1, 3.3], "600 K": [2.7, 2.7, 2.8, 3.2], "900 K": [3.1, 3.1, 3.1, 3.2]}, "highest_power_factor_over_relaxation_time_1e10_W_per_m_K2_s": {"300 K": 8.9, "600 K": 19, "900 K": 24}, "doping_at_that_power_factor_per_cm3": {"300 K": 9e+20, "600 K": 1e+21, "900 K": 1e+21}, "seebeck_coefficient_at_that_power_factor_microvolt_per_K": {"300 K": 98, "600 K": 157, "900 K": 201}, "with_a_coefficient_of_at_least_100_microvolt_per_K": {"highest_power_factor_over_relaxation_time_1e10_W_per_m_K2_s": {"300 K": 8.9}, "doping_at_that_power_factor_per_cm3": {"300 K": 8e+20}, "seebeck_coefficient_at_that_power_factor_microvolt_per_K": {"300 K": 100}}, "gap_of_these_bands_eV": 0.77}, "ground_state": {"method": "r²SCAN+rVV10", "program": "dft", "energy_above_hull_meV_per_atom": 21, "magnetic_order": "none"}, "notes_on_the_results": {"notes": ["The undoped crystal's own electrons and holes change the coefficient by 10 μV/K or more up to 10¹⁸ per cm³ at 600 K and up to 10¹⁹ at 900 K, and the second set's often at heavier doping and lower temperature too. Those values, of which some even have their sign reversed, hang on the gap, and on giving electrons and holes the same relaxation time. r²SCAN usually makes a gap too narrow. HSE06 gives these bands a gap of 1.84 eV.", "The bands have a gap of 0.77 eV, against a gap of 0.77 eV without spin–orbit coupling.", "Within 0.3 eV of their top, the valence bands have maxima at Γ (one valley), at the zone-boundary point k = (0.5, 0.5, 0) (one valley, 0.12 eV lower), at a point near k = (1, 0.44, 0) (2 valleys, 0.29 eV lower) and at the zone-boundary point k = (1, 0, 0) (one valley, 0.29 eV lower). Here k is in the reciprocal axes of the conventional cell. Valleys with a barrier of under 15 meV between them count as one.", "The undoped values hang on the gap, and the coefficient above all on the assumption that electrons and holes have the same relaxation time. At 300 K the gap is too wide for the sums to give them.", "The highest power factor is sought among the dopings of 10¹⁷ to 10²¹ per cm³ that give the coefficient the carriers' own sign, and leave the Fermi level within 0.5 eV of the gap. At 900 K it is still rising at one of those limits. At 300 K its coefficient is under 100 μV/K in size, so the carriers' own conduction of heat would leave a poor thermoelectric.", "The remaining notes are on the crystal's structure and ground state.", "The crystal lies 21 meV per atom above another structure of this formula, one built by analogy with a form of PdI₂, in space group P2_1/c.", "In our tests on compounds of Rh, Ir, Pd, Pt or Au with oxygen or a halogen, so narrow a gap in r²SCAN+rVV10 was typically 45 to 65% narrower than HSE06's, which may itself be too wide."]}, "run_times": {"this_property": ["r²SCAN single point, 2 runs (6 atoms): 5 s (72 k-points) and 10 s (240 k-points) on 4 vCPUs (AMD EPYC).", "r²SCAN single point with band energies (6 atoms, 128 k-points, bands at 226 k-points): 7 s on 16 vCPUs (AMD EPYC).", "r²SCAN single point with band energies, 2 runs (6 atoms, 128 k-points): 9 s (bands at 40 k-points) and 9 s (bands at 15 k-points) on 4 vCPUs (AMD EPYC).", "r²SCAN+SOC single point with band energies, 4 runs (6 atoms, 128 k-points): from 13 s (bands at 69 k-points) to 23 s (bands at 239 k-points) on 16 vCPUs (AMD EPYC), summing to 65 s.", "BoltzTraP2, band interpolation and Boltzmann transport (6 atoms, 8 bands, 507 irreducible k-points): 24 s on 4 vCPUs (Intel Xeon).", "BoltzTraP2, band interpolation and search for valleys (6 atoms, 8 bands, 507 irreducible k-points): 17 s on 4 vCPUs (Intel Xeon).", "Together these used 24 vCPU-minutes."]}}